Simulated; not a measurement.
{"formula": "MnPd4Pt2", "space_group": "P1", "property": "magnetic ground state among collinear orders", "method": {"name": "r²SCAN", "program": "dft", "known_error": "On metals of V to Ni other than oxides and halides in our tests, it told rightly whether a magnet has a net moment or is an antiferromagnet in 82 of 96, made strong magnets' net moments 14% too large on average, and gave moments to 13 of 22 that have no magnetic order. Its competing phases and elements may have used any of our builds. Put on one zero, their energies agreed within 0.13 meV per atom in nine of ten, but about one magnetic run in fifty ended in another state."}, "notes": ["The moments are spins alone, and a site's is that within a sphere whose radius is about 0.4 of its atom's shortest bond.", "A label such as Mn1 counts that element's sites, in the structure's order.", "The values with spin–orbit coupling rest on a further run, with no atom moved and the spins started along c. All the others leave it out.", "Plain r²SCAN's moments in the antiferromagnetic metals that we tested were about right where the measured ones are large, but 1 to 2 μB too high where those are about 2 μB or less. Plain r²SCAN also gives moments, small or large, to many metals that have no magnetic order."], "caution": "Some of these results are doubtful; see the notes after them.", "structure": {"cell": {"a": 5.324, "b": 6.594, "c": 7.192, "alpha": 63.71, "beta": 69.78, "gamma": 74.31}, "sites": [["Mn", "1a", 0, 0, 0], ["Mn", "1a", 0.3846, 0.5288, 0.5972], ["Pd", "1a", 0.1487, 0.5743, 0.2875], ["Pd", "1a", 0.2406, 0.9544, 0.3078], ["Pd", "1a", 0.2936, 0.1395, 0.5748], ["Pd", "1a", 0.5165, 0.099, 0.8842], ["Pd", "1a", 0.717, 0.8617, 0.4228], ["Pd", "1a", 0.8087, 0.2422, 0.4557], ["Pd", "1a", 0.8705, 0.4276, 0.7097], ["Pd", "1a", 0.9525, 0.8166, 0.7353], ["Pt", "1a", 0.094, 0.3881, 0.022], ["Pt", "1a", 0.4277, 0.7136, 0.8606], ["Pt", "1a", 0.5803, 0.2888, 0.1356], ["Pt", "1a", 0.6694, 0.6651, 0.1731]], "relaxed_in": "r²SCAN", "starting_structure": "a calculated one from the Alexandria database"}, "values": {"magnetic_order": "antiferromagnetic", "kind_of_order_is_decided_in_this_method": true, "net_moment_μB_per_formula_unit": 0.0, "site_moments_μB": {"Mn1": [4.16, -4.16], "Mn2": [4.19, -4.19], "Pd1": [0.06, -0.06], "Pd2": [0.06, -0.06], "Pd3": [0.15, -0.15], "Pd4": [0.16, -0.16], "Pd5": [0.03, -0.03], "Pd6": [0.13, -0.13], "Pd7": [0.16, -0.16], "Pd8": [0.05, -0.05], "Pt1": [0.17, -0.17], "Pt2": [0.05, -0.05], "Pt3": [0.16, -0.16], "Pt4": [0.06, -0.06]}, "with_spin_orbit": {"sizes_of_spin_moments_μB": {"Mn": 4.17, "Pd": {"from": 0.02, "to": 0.14}, "Pt": 0.08}}, "without_it_on_the_same_k_points": {"sizes_of_spin_moments_μB": {"Mn": 4.17, "Pd": {"from": 0.03, "to": 0.16}, "Pt": {"from": 0.05, "to": 0.17}}}, "list_of_orders": [{"order": "the ground state's order (spins opposed in none of the Mn1–Mn2 pairs at 3.93 Å, none at 4.76 Å and all at 4.78 Å)", "energy_meV_per_magnetic_atom": -6.4}, {"order": "spins opposed in none of the Mn1–Mn2 pairs at 3.93 Å, none at 4.76 Å and half at 4.78 Å", "energy_meV_per_magnetic_atom": -4.8}, {"order": "spins opposed in all of the Mn1–Mn2 pairs at 3.93 Å, none at 4.76 Å and half at 4.78 Å", "energy_meV_per_magnetic_atom": -3.1}, {"order": "spins opposed in none of the Mn1–Mn2 pairs at 3.93 Å, all at 4.76 Å and half at 4.78 Å", "energy_meV_per_magnetic_atom": -2.6}, {"order": "parallel spins", "energy_meV_per_magnetic_atom": 0}]}, "ground_state": {"method": "r²SCAN", "program": "dft", "energy_above_hull_meV_per_atom": 54}, "notes_on_the_results": {"notes": ["By their coarse meshes of k-points, the list's energies can be several meV off.", "Spins are parallel out to 3.94 Å, and opposed in 2/3 of the Mn1–Mn2 pairs at 4.77 Å and in all at 4.81 Å. The spins form alternating (2 −1 0) layers, 2.2 Å apart.", "This is the lowest state found from 17 collinear starts. The list's distances and energies, per Mn, are from rougher runs with fewer k-points, on the structure relaxed from parallel spins. With the two compared states relaxed and with the full k-points, this state lies 7.6 meV per Mn below parallel spins. The list leaves out further states, from −2.1 up."]}}